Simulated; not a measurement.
{"formula": "Nb4NiSi", "space_group": "P4/mcc", "property": "Raman spectrum", "method": {"name": "harmonic modes at Γ, from force constants by perturbation theory in r²SCAN", "program": "The DFT code, with our own scripts for the modes and their symmetries", "known_error": "In our tests on 8 metals, half of 23 measured Raman lines were met within 2.1%, but three were 13 to 15% off."}, "notes": ["The lines' areas aren't calculated.", "The k-points can move a metal's low modes far: in our tests a denser mesh raised one by half in one metal, and made a large imaginary one real in another.", "The remaining notes are on the crystal's structure and ground state.", "A real form can lie above another if it is made at high pressure or temperature. DFT can also misrank two forms, as r²SCAN puts rutile above anatase, and hcp Co above bcc."], "caution": "Some of these results are doubtful; see the notes after them.", "structure": {"cell": {"a": 6.219, "c": 4.947}, "sites": [["Nb", "8m", 0.1551, 0.3364, 0], ["Ni", "2a", 0, 0, 0.25], ["Si", "2c", 0.5, 0.5, 0.25]], "relaxed_in": "r²SCAN", "starting_structure": "a calculated one from the Materials Project"}, "values": {"lines_allowed_by_symmetry": 10, "strongest_line_cm-1": null, "strongest_line_percent_of_area": null, "strongest_line_efficiency_1e-9_per_cm_per_sr": null, "total_efficiency_1e-9_per_cm_per_sr": null, "lines": [{"frequency_cm-1": 118, "symmetry": "Eg", "kinetic_energy_and_motion": "Nb 97%"}, {"frequency_cm-1": 159, "symmetry": "Eg", "kinetic_energy_and_motion": "Nb 88%"}, {"frequency_cm-1": 175, "symmetry": "B2g", "kinetic_energy_and_motion": "Nb 100%"}, {"frequency_cm-1": 192, "symmetry": "B1g", "kinetic_energy_and_motion": "Nb 100%"}, {"frequency_cm-1": 193, "symmetry": "A1g", "kinetic_energy_and_motion": "Nb 100%"}, {"frequency_cm-1": 210, "symmetry": "B2g", "kinetic_energy_and_motion": "Nb 100%"}, {"frequency_cm-1": 221, "symmetry": "B1g", "kinetic_energy_and_motion": "Nb 100%"}, {"frequency_cm-1": 226, "symmetry": "A1g", "kinetic_energy_and_motion": "Nb 100%"}, {"frequency_cm-1": 234, "symmetry": "Eg", "kinetic_energy_and_motion": "Ni 90%"}, {"frequency_cm-1": 369, "symmetry": "Eg", "kinetic_energy_and_motion": "Si 94%"}], "optical_modes_by_where_symmetry_allows_them": {"Raman": "2A1g + 2B1g + 2B2g + 4Eg", "infrared": "2A2u + 5Eu", "neither Raman nor infrared": "A1u + 4A2g + B1u + B2u"}}, "ground_state": {"method": "r²SCAN", "program": "dft", "energy_above_hull_meV_per_atom": 50, "magnetic_order": "none"}, "notes_on_the_results": {"notes": ["In r²SCAN the crystal has no gap, so any laser would be in resonance.", "A separate calculation of its harmonic spectrum, by frozen waves, found no imaginary mode at its own wavevectors.", "The remaining notes are on the crystal's structure and ground state.", "The crystal lies 50 meV per atom above another structure of this formula, one from our own calculations in space group P4/nbm."]}, "run_times": {"this_property": ["r²SCAN DFPT Γ-point phonons with their ground state (12 atoms, 448 k-points): 14 min on 16 vCPUs (AMD EPYC)."]}}